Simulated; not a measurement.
{"step": "CH3CCHC(C)O* → CH3CCHCC* + O*", "face": "Mo(321)", "about": "Part of a network of reactions for the thermal atomic layer deposition of Mo on itself. The slab was cut from the crystal at rev-vdW-DF2's lattice (a = 3.149 Å), and is 8.2 Å thick, with its lowest 45% of atoms held. It has narrow (110) terraces, between close-packed steps. In rev-vdW-DF2's tests of this slab with Cl, CO and an adatom, a finer k-mesh than the energies' moved an energy of adsorption by up to 0.02 eV (0.9%), a wider cell (where the site was the same) by 0.010 eV (0.5%), and more held layers by 0.007 eV (0.4%), where the percentages are of those energies' mean size.", "method": "Plane-wave PAW DFT in our DFT code. rev-vdW-DF2 made the structures and vibrations, from starts that learned potentials proposed, and r²SCAN+rVV10, optB88-vdW and RPBE are single points on those structures. optB88-vdW is close kin to rev-vdW-DF2, so their agreement shows little, and RPBE has no dispersion, so it binds large fragments too weakly. A star marks what is adsorbed. Each fragment is alone in its cell on a clean face, where a film that grows is crowded and rough. Energies are electronic, with no zero-point energy unless they say so. The slab is Mo66, with its lowest 30 atoms held, in a cell of 1.11 nm² by 25 Å, with a dipole correction. Its k-mesh is 2×2 shifted for structures and 3×3 for energies, which are extrapolated from a Gaussian smearing of 0.2 eV. Each energy had a search for lower electronic states. rev-vdW-DF2's also tested for a magnet, and the other methods have spin only where it found one. Wavenumbers are with the slab held still, so by the reduced mass the stretch of a bond to one of its atoms is too low, by up to about half where that atom is much the lighter. Reactants and products are each at their lowest found, and apart, from runs that aren't among those timed here. Atoms count as bonded within 1.22 times the sum of their covalent radii plus 0.1 Å, and hollows of different stacking aren't told apart.", "search": "The learned potential PET-MAD began 18 scans and 40 guesses with the bonds half made, and refined the lowest, which it also tried at 24 other places. Another learned potential climbed from 32 copies of the lowest tops. DFT tried 3 of the lowest paths, and a lower one may exist. Moves between sites and conformers are taken to be faster than the step. One calculator jumped between all these structures, which is the likely cause of any warning on its trajectory's energy.", "known_errors": ["Against 15 barriers of small molecules on Ru, Rh, Ir and NiAl, derived from measurements (three are those of functionals that match molecular beams, one of them RPBE), the mean absolute error was 0.41 eV (46% of the mean size) in rev-vdW-DF2, 0.50 (55%) in r²SCAN+rVV10, 0.35 (39%) in optB88-vdW and 0.16 (18%) in RPBE. On average rev-vdW-DF2 put the 7 from the gas 0.56 eV (77%) too low, the 5 splittings on the surface 0.29 eV (31%) too low and the 3 recombinations 0.28 eV (22%) too high. In rev-vdW-DF2, 29 differences between them of over 0.2 eV (0.87 on average) were 58% off, and 86% had the right sign. So rev-vdW-DF2 missed our pass mark (0.2 eV and 25%, with differences under 50% off and 85% right in sign). RPBE met it. Trends between faces are barely tested. No measured case had a halogen, a precursor or a large ligand, or was on Mo or a silicide.", "A random 162 steps were searched again on PET-MAD alone, about three times as hard and from another seed. In rev-vdW-DF2 its top was over 0.1 eV lower (about 14% of a typical barrier) in 24, and that much higher in 11. Only 10 of the lower ones were converged saddles that lead to the products, and those were at most 0.5 eV lower.", "As a test of the program alone, VASP made r²SCAN+rVV10 single points on the same structures for 1099 steps of smaller fragments without spin. Its barriers differed from our DFT code's by a mean 0.004 eV (0.6% of their mean size), and by at most 0.03."], "outcome": "The top is a saddle that was converged on DFT's forces, with a negative curvature along its mode. DFT relaxations from its two sides gave the structures before and after it. Those could stop at 0.05 eV/Å, so either may be a shelf and no true minimum.", "top_above_the_reactants_eV": {"rev-vdW-DF2": 0.58, "r²SCAN+rVV10": 0.66, "optB88-vdW": 0.59, "RPBE": 0.57, "range": "0.09 eV, 15% of their mean size (0.08 eV without RPBE)"}, "reaction_energy_eV": {"rev-vdW-DF2": -1.52, "r²SCAN+rVV10": -1.62, "optB88-vdW": -1.54, "RPBE": -1.59, "range": "0.10 eV, 6% of their mean size (0.10 eV without RPBE)", "signs": "agree"}, "rates": {"about": "By transition-state theory, at kT/h over the highest in free energy of the top and the two sides, with no tunnelling, diffusion or count of equivalent paths. Where two fragments meet, a constant is per site, and is to be multiplied by both coverages. The adsorbate's atoms vibrate harmonically on a rigid slab, with imaginary modes and those under 50 cm⁻¹ raised to that, which understates the entropy of what is loosely bound.", "°C": [200, 300, 400], "forward": {"rev-vdW-DF2_zero_point_change_to_the_top_eV": -0.06, "rev-vdW-DF2_prefactor_over_the_top_at_300_°C_per_s": "8.5e+12", "log10_rate_constant_per_s": {"rev-vdW-DF2": [7.3, 8.3, 9.1], "r²SCAN+rVV10": [6.5, 7.6, 8.5], "optB88-vdW": [7.3, 8.3, 9.0], "RPBE": [7.4, 8.4, 9.2], "range": [0.9, 0.8, 0.7], "range_without_RPBE": [0.8, 0.7, 0.6]}}, "backward": {"rev-vdW-DF2_zero_point_change_to_the_top_eV": -0.02, "rev-vdW-DF2_prefactor_over_the_top_at_300_°C_per_s": "2.9e+12", "log10_rate_constant_per_s": {"rev-vdW-DF2": [-9.7, -5.8, -3.1], "r²SCAN+rVV10": [-11.7, -7.5, -4.5], "optB88-vdW": [-10.0, -6.1, -3.3], "RPBE": [-10.4, -6.4, -3.6], "range": [2.0, 1.7, 1.4], "range_without_RPBE": [2.0, 1.7, 1.4]}}}, "in_rev-vdW-DF2": {"apart": {"CH3CCHC(C)O*": "C to 4 Mo; C to 1 Mo (×3); O to 2 Mo; C to 3 Mo; H to 1 Mo", "CH3CCHCC*": "C to 3 Mo (×3); C to 2 Mo", "O*": "O to 3 Mo"}, "along_the_path": {"before": {"eV_against_the_top_on_the_structures_mesh": -0.59, "parting_C2–O3_Å": 1.39, "bonded": "C to 4 Mo; C to 1 Mo (×3); O to 2 Mo; C to 3 Mo; H to 1 Mo"}, "top": {"eV_against_the_top_on_the_structures_mesh": 0.0, "parting_C2–O3_Å": 1.9, "bonded": "C to 4 Mo; C to 2 Mo; O to 2 Mo; C to 1 Mo (×2); C to 3 Mo; H to 1 Mo"}, "after": {"eV_against_the_top_on_the_structures_mesh": -1.53, "parting_C2–O3_Å": 3.37, "bonded": "C to 4 Mo; C to 3 Mo (×2); O to 2 Mo; C to 1 Mo (×2); H to 1 Mo"}}, "at_the_top": {"bonds_to_the_slab_Å": {"C1–Mo(s)": [2.07, 2.17, 2.25, 2.25], "C2–Mo(s)": [2.19, 2.61], "O3–Mo(s)": [1.92, 2.19], "C4–Mo(s)": [2.33], "C6–Mo(s)": [2.28, 2.32, 2.37], "C7–Mo(s)": [2.6], "H9–Mo(s)": [2.15]}, "own_bonds_Å": {"C1–C2": 1.41, "C2–C4": 1.45, "C4–C6": 1.44, "C6–C7": 1.53}, "bader_charge_e": -2.57, "bader_charges_e": {"C1": -0.86, "C2": -0.15, "O3": -0.92, "C4": -0.13, "C6": -0.53, "C7": -0.02}, "work_function_eV": {"clean": 4.45, "with_it": 4.27}, "d_band_centre_of_the_bonded_atoms_when_clean_eV": -0.19, "largest_move_of_a_slab_atom_Å": 0.18, "wavenumbers_cm-1": "434i 119 168 233 266 274 291 312 340 404 442 484 510 569 606 738 882 944 983 1039 1141 1257 1320 1330 1369 1471 2625 2918 2975 3022", "structure_Å": "C1 0.00 0.00 0.09; C2 -0.94 0.87 0.67; O3 -2.12 -0.36 1.51; C4 -0.57 2.08 1.37; H5 -1.21 2.47 2.17; C6 0.79 2.50 1.17; C7 1.41 3.23 2.36; H8 0.65 3.82 2.90; H9 2.25 3.97 2.17; H10 1.86 2.50 3.06; Mo(s) -1.40 0.82 -1.47; Mo(s) 0.70 -1.16 -1.49; Mo(s) 1.58 1.31 -0.61; Mo(s) -1.33 -1.81 0.07; Mo(s) -3.38 0.10 0.14; Mo(s) -0.47 3.30 -0.61; Mo(s) 2.51 3.68 0.05"}}, "run_times": ["a search for a fragment's poses with the learned potential PET-MAD (76 atoms): 504 s on 16 vCPUs (AMD EPYC).", "a search for a step's saddles with the learned potential PET-MAD (76 atoms): 270 s on 16 vCPUs (AMD EPYC).", "rev-vdW-DF2 search for a saddle and its ends in our DFT code, with the learned potential PET-MAD choosing the steps (76 atoms): 1,390 s on 16 vCPUs (AMD EPYC).", "rev-vdW-DF2 relaxation of a slab in our DFT code (66 atoms): 29 s on 16 vCPUs (AMD EPYC).", "rev-vdW-DF2 single point on a slab in our DFT code, with a search for lower electronic states, 3 runs (66 to 76 atoms): 16 to 848 s each on 16 vCPUs (AMD EPYC, Intel Xeon).", "r²SCAN+rVV10 single point on a slab in our DFT code, with a search for lower electronic states, 2 runs (66 to 76 atoms): 117 to 149 s each on 16 vCPUs (AMD EPYC).", "optB88-vdW single point on a slab in our DFT code, with a search for lower electronic states, 2 runs (66 to 76 atoms): 36 to 138 s each on 16 vCPUs (AMD EPYC, Intel Xeon).", "RPBE single point on a slab in our DFT code, with a search for lower electronic states, 2 runs (66 to 76 atoms): 34 to 111 s each on 16 vCPUs (AMD EPYC, Intel Xeon).", "searches for saddles and their ends with a learned potential, and not DFT (76 atoms): 19 s on one shared H100.", "rev-vdW-DF2 force constants of an adsorbate by finite differences in our DFT code, 2 runs (76 atoms): 504 to 1,281 s each on 16 vCPUs (AMD EPYC, Intel Xeon)."]}